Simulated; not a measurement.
{"formula": "Ba2Gd2Si4O13", "space_group": "C2/c", "property": "Bader charges", "method": {"name": "r²SCAN, with Bader's analysis of the density", "program": "our DFT code", "known_error": "In our tests on over 100 crystals, our DFT code's and VASP's mean charges of an element differed by 0.01 e in the median, and by about 0.3 e at most, in perchlorates, where our DFT code's match a calculation with all the electrons."}, "notes": ["Sites are numbered by element in the order of the structure's list, and are given only where an element's atoms differ by 0.05 e or more.", "A Bader charge is not an oxidation state: in a salt it's usually smaller, and in an alloy it also counts how the atoms share the space.", "Our own script averages the atoms' charges, and gives any maximum of the density on a bond between two like atoms of a non-metal or metalloid to those atoms.", "The remaining notes are on the crystal's structure and ground state.", "The gap in r²SCAN is typically 20 to 30% too narrow, by our tests.", "r²SCAN can choose the wrong magnetic order, or give one to a crystal that really has none."], "caution": "The crystal's structure or ground state is in some doubt; see the notes after the results.", "values": {"mean_charges_e": {"Ba": 1.66, "Gd": 2.24, "Si": 3.31, "O": -1.62}, "charges_of_unlike_sites_e": {"O1": -1.71, "O2": -1.69, "O3": -1.58, "O4": -1.6, "O5": -1.59, "O6": -1.59, "O7": -1.59}, "mean_basin_volumes_Å3": {"Ba": 23.7, "Gd": 14.4, "Si": 2.8, "O": 15.4}}, "structure": {"cell": {"a": 12.919, "b": 5.228, "c": 17.552, "beta": 104.08}, "sites": [["Ba", "8f", 0.1627, 0.0036, 0.3331], ["Gd", "8f", 0.1144, 0.0108, 0.5845], ["Si", "8f", 0.0623, 0.4541, 0.1836], ["Si", "8f", 0.1186, 0.4667, 0.9566], ["O", "4e", 0, 0.3549, 0.25], ["O", "8f", 0.0188, 0.3566, 0.4004], ["O", "8f", 0.071, 0.178, 0.9622], ["O", "8f", 0.0813, 0.2445, 0.6892], ["O", "8f", 0.1572, 0.4006, 0.5411], ["O", "8f", 0.1647, 0.2727, 0.1932], ["O", "8f", 0.2063, 0.4579, 0.9043]], "relaxed_in": "r²SCAN", "starting_structure": "a measured one from the Crystallography Open Database"}, "ground_state": {"method": "r²SCAN", "program": "our DFT code", "energy_above_hull_meV_per_atom": 0, "magnetic_order": "antiferromagnetic", "kind_of_order_is_decided_in_this_method": false}, "notes_on_the_results": {"notes": ["The remaining notes are on the crystal's structure and ground state.", "The magnetic order is undecided, since the lowest states are too close to rank with confidence."]}, "run_times": {"this_property": ["Our DFT code, r²SCAN single point with Bader charges (42 atoms, 80 k-points, spin-polarised): 3.0 min on 16 vCPUs (AMD EPYC)."]}}